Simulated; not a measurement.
{"formula": "ZnS", "space_group": "P6_3mc", "property": "the elastic constants, and the bulk, shear and Young's moduli, in a hybrid", "method": {"name": "small strains in a hybrid, starting from the crystal as relaxed in r²SCAN0", "program": "dft", "run_in": "r²SCAN0", "as_run": ["The DFT code strained the relaxed crystal in r²SCAN0. Its stresses are corrected for a coarse k-mesh by runs of r²SCAN."], "in_general": "The crystal is strained slightly along each independent direction, in the hybrid that relaxed it and its own magnetic order. Each cell's atoms are relaxed on a coarse k-mesh, and r²SCAN's change of stress on a fine one corrects for that, except in a magnetic or correlated insulator, or where a strain nearly closes r²SCAN's gap. The moduli are Hill's means at 0 K. The DFT code relaxes the crystal and each strained cell's atoms, and gives the stresses. Our own scripts combine them and fit the constants."}, "notes": ["The DFT code strained the relaxed crystal in r²SCAN0. Its stresses are corrected for a coarse k-mesh by runs of r²SCAN."], "structure": {"cell": {"a": 3.81, "c": 6.242}, "sites": [["Zn", "2b", "1/3", "2/3", 0], ["S", "2b", "1/3", "2/3", 0.3746]], "relaxed_in": "r²SCAN0", "starting_structure": "a measured one from the Crystallography Open Database"}, "values": {"bulk_modulus_in_GPa": 81, "shear_modulus_in_GPa": 36, "Young's_modulus_in_GPa": 93}, "notes_on_the_results": {"notes": ["Elastic constants in GPa (atoms relaxed under strains of about 1%, x along a and y in the plane of a and b): C₁₁ = 131, C₁₂ = 61.1, C₁₃ = 47.3, C₃₃ = 154, C₄₄ = 30.2.", "A polycrystal, by Hill's mean: bulk modulus 80.7 GPa, shear modulus 35.7 GPa, Young's modulus 93.2 GPa, Poisson's ratio 0.31.", "Held at the hybrid's lattice and not its own, and with its atoms relaxed, r²SCAN gives a bulk modulus of 77.7 GPa and a shear modulus of 35.2 GPa."]}, "run_times": {"this_calculation": ["r²SCAN relaxation in a fixed cell for the elastic constants, 5 runs (4 atoms, 320 k-points): from 4 s (1 step) to 18 s (3 steps) on 4 vCPUs (AMD EPYC), summing to 54 s.", "r²SCAN0 relaxation in a fixed cell for the elastic constants, 4 runs (4 atoms, 75 k-points, 3 steps): 14 to 43 s each on 16 vCPUs (AMD EPYC), summing to 1.8 min.", "r²SCAN single point for the elastic constants, 8 runs (4 atoms): from 1 s (75 k-points) to 5 s (320 k-points) on 4 vCPUs (AMD EPYC), summing to 19 s.", "Together these used 33 vCPU-minutes."]}}